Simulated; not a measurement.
{"formula": "Ti4Pd15Au", "space_group": "P4/mmm", "property": "relaxed structure and formation energy", "method": {"name": "r²SCAN", "program": "dft", "known_error": "On alloys and other crystals with few anions or none in our tests, it missed measured formation enthalpies by 0.05 eV per atom and volumes by 1.5% on average. Its competing phases and elements may have used any of our builds. Put on one zero, their energies agreed within 0.13 meV per atom in nine of ten, but about one magnetic run in fifty ended in another state."}, "notes": ["A learned potential took the relaxation's first steps, and DFT finished it. No distortion of lower symmetry was looked for, except any that an order of spins or orbitals brings, so the crystal may be unstable against one.", "The values with spin–orbit coupling rest on a further run, with no atom moved. All the others leave it out.", "The hull is built from a list of measured and predicted phases of these elements, in the same method. Most of those were relaxed by a learned potential and then loosely by DFT, which in a few left the potential's cell as it was.", "In our tests the cohesive energies of 22 transition metals missed by 0.4 eV per atom on average, and a compound carries its elements' errors in proportion.", "The states at the Fermi level are averaged over about 0.1 eV.", "A label such as Ti1 counts that element's sites, in the structure's order.", "The formation energy is relative to ω-Ti (lower in r²SCAN than its usual form), fcc Pd (ferromagnetic in r²SCAN, unlike the real metal; the moments lower that metal by about 10 meV per Pd atom) and fcc Au.", "Our list of phases has no other structure of this formula, so none was compared."], "structure": {"cell": {"a": 3.903, "c": 19.616}, "sites": [["Ti", "2g", 0, 0, 0.1978], ["Ti", "2g", 0, 0, 0.4001], ["Pd", "1c", 0.5, 0.5, 0], ["Pd", "2e", 0, 0.5, 0.5], ["Pd", "2h", 0.5, 0.5, 0.2049], ["Pd", "2h", 0.5, 0.5, 0.4014], ["Pd", "4i", 0, 0.5, 0.1071], ["Pd", "4i", 0, 0.5, 0.3033], ["Au", "1a", 0, 0, 0]], "relaxed_in": "r²SCAN", "before_relaxation": {"source": "a calculated one from the Alexandria database", "space_group": "P4/mmm", "cell": {"a": 3.944, "c": 19.738}, "sites": [["Ti", "2g", 0, 0, 0.1977], ["Ti", "2g", 0, 0, 0.3999], ["Pd", "1c", 0.5, 0.5, 0], ["Pd", "2e", 0, 0.5, 0.5], ["Pd", "2h", 0.5, 0.5, 0.205], ["Pd", "2h", 0.5, 0.5, 0.4014], ["Pd", "4i", 0, 0.5, 0.1072], ["Pd", "4i", 0, 0.5, 0.3034], ["Au", "1a", 0, 0, 0]]}}, "values": {"formation_energy_eV_per_atom": -0.567, "energy_above_hull_meV_per_atom": 0, "cohesive_energy_eV_per_atom": 4.75, "band_gap_eV": 0.0, "states_at_fermi_level_per_eV_per_atom": 0.28, "unenhanced_sommerfeld_coefficient_mJ_per_K2_per_mol_of_atoms": 0.66, "density_g_per_cm3": 11.03, "volume_Å3_per_atom": 14.94, "magnetic_order": "none", "formation_energy_with_spin_orbit_eV_per_atom": -0.566, "band_gap_with_spin_orbit_eV": 0.0, "states_at_fermi_level_with_spin_orbit_per_eV_per_atom": 0.29, "dimensions_of_bonding": 3, "is_polar": false, "nearest_neighbours_Å": {"Ti–Pd": 2.64, "Pd–Au": 2.76}, "neighbours": {"Ti1 and Ti2": "12 Pd at 2.64 to 2.85 Å [cuboctahedron]", "Pd1": "4 Au at 2.76 Å and 8 Pd at 2.87 Å [cuboctahedron]", "Pd2, Pd3, Pd4 and Pd6": "8 Pd at 2.74 to 2.76 Å and 4 Ti at 2.72 to 2.85 Å [cuboctahedron]", "Pd5": "2 Ti at 2.64 Å, 8 Pd (2 at 2.74, 4 at 2.76 and 2 at 2.87 Å) and 2 Au at 2.87 Å [cuboctahedron]", "Au": "12 Pd (4 at 2.76 and 8 at 2.87 Å) [cuboctahedron]"}, "shortest_distances_of_other_pairs_Å": {"Ti–Au": 3.88, "Ti–Ti": 3.9, "Au–Au": 3.9}, "lowest_mixture_of_other_formulas": [{"formula": "Ti2Pd9Au", "space_group": "P4/mmm", "share_of_atoms": 0.6, "formation_energy_eV_per_atom": -0.499, "structure_is_from": "Alexandria"}, {"formula": "TiPd3", "space_group": "P6_3/mmc", "share_of_atoms": 0.4, "formation_energy_eV_per_atom": -0.658, "structure_is_from": "the Materials Project"}], "energy_above_that_mixture_meV_per_atom": -4}, "notes_on_the_results": {"notes": ["The relaxed crystal is itself among the listed phases, one from Alexandria.", "No lower state came from starting with parallel spins."]}, "run_times": {"relaxation_and_ground_state": ["The learned potential PET-MAD, first guess at the structure, which DFT may not use (20 atoms): 16 s on 4 vCPUs (AMD EPYC).", "r²SCAN single point, 4 runs (20 atoms): from 21 s (128 k-points, light settings) to 3.0 min (864 k-points) on 4 vCPUs, summing to 4.7 min.", "r²SCAN single point (20 atoms, 128 k-points, spin-polarised, light settings): 23 s on 16 vCPUs (Intel Xeon).", "r²SCAN relaxation (20 atoms, 128 k-points, 4 steps): 29 s on 4 vCPUs (Intel Xeon 6975P-C).", "r²SCAN single point with band energies (20 atoms, 144 k-points, bands at 96 k-points): 83 s on 4 vCPUs (Intel Xeon 6975P-C).", "r²SCAN single point with density of states (20 atoms, 98 k-points, 784-point k-mesh for the density of states): 48 s on 4 vCPUs (Intel Xeon Platinum 8488C).", "r²SCAN+SOC single point with density of states (20 atoms, 98 k-points, 784-point k-mesh for the density of states): 5 s on one H100 GPU.", "Together these used 37 vCPU-minutes and 5 s of an H100."]}}